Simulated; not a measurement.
{"formula": "YMg4Pt5", "space_group": "P4/mmm", "property": "relaxed structure and formation energy", "method": {"name": "r²SCAN", "program": "our DFT code", "known_error": "On alloys and other crystals with few anions or none in our tests, it missed measured formation enthalpies by 0.05 eV per atom and volumes by 1.5% on average. Its competing phases and elements may have used any of our builds. Put on one zero, their energies agreed within 0.13 meV per atom in nine of ten, but about one magnetic run in fifty ended in another state."}, "notes": ["DFT took every step of the relaxation. No distortion of lower symmetry was looked for, except any that an order of spins or orbitals brings, so the crystal may be unstable against one.", "The values with spin–orbit coupling rest on a further run, with no atom moved. All the others leave it out. In our tests on six compounds, our DFT code and VASP differed by 0.01 eV per atom on average in the coupling's effect on the formation energy.", "The hull is built from a list of measured and predicted phases of these elements, in the same method. Most of those were relaxed by a learned potential and then loosely by DFT, which in a few left the potential's cell as it was.", "In our tests the cohesive energies of 22 transition metals missed by 0.4 eV per atom on average, and a compound carries its elements' errors in proportion.", "The states at the Fermi level are averaged over about 0.1 eV.", "A label such as Mg1 counts that element's sites, in the structure's order.", "The formation energy is relative to hcp Y (ferromagnetic in r²SCAN, unlike the real metal; the moments lower that metal by about 40 meV per Y atom), hcp Mg and fcc Pt.", "Our list of phases has no other structure of this formula, so none was compared."], "caution": "Some of these results are doubtful; see the notes after them.", "values": {"formation_energy_eV_per_atom": -0.938, "energy_above_hull_meV_per_atom": 62, "cohesive_energy_eV_per_atom": 4.87, "band_gap_eV": 0.0, "states_at_fermi_level_per_eV_per_atom": 0.26, "unenhanced_sommerfeld_coefficient_mJ_per_K2_per_mol_of_atoms": 0.61, "density_g_per_cm3": 11.51, "volume_Å3_per_atom": 16.76, "magnetic_order": "none", "formation_energy_with_spin_orbit_eV_per_atom": -0.896, "band_gap_with_spin_orbit_eV": 0.0, "states_at_fermi_level_with_spin_orbit_per_eV_per_atom": 0.27, "dimensions_of_bonding": 3, "is_polar": false, "nearest_neighbours_Å": {"Mg–Pt": 2.75, "Y–Pt": 2.93}, "neighbours": {"Y": "8 Pt at 2.93 Å, 2 Mg at 3.23 Å and 4 Y at 3.33 Å", "Mg1": "8 Pt (4 at 2.75 and 4 at 2.78 Å), 1 Mg at 2.89 Å and 1 Y at 3.23 Å", "Mg2": "8 Pt (4 at 2.76 and 4 at 2.78 Å) and 2 Mg at 2.89 Å", "Pt1": "8 Mg at 2.76 Å and 2 Pt at 2.92 Å", "Pt2": "4 Mg at 2.78 Å, 5 Pt (1 at 2.91 and 4 at 3.33 Å) and 4 Y at 2.93 Å", "Pt3": "8 Mg (4 at 2.75 and 4 at 2.78 Å) and 2 Pt at 2.91 and 2.92 Å"}, "lowest_mixture_of_other_formulas": [{"formula": "MgPt", "space_group": "P4/mmm", "share_of_atoms": 0.8, "formation_energy_eV_per_atom": -0.912, "structure_is_by_analogy": true}, {"formula": "YPt", "space_group": "Pnma", "share_of_atoms": 0.2, "formation_energy_eV_per_atom": -1.351, "structure_is_from": "the Materials Project"}], "energy_above_that_mixture_meV_per_atom": 62}, "structure": {"cell": {"a": 3.327, "c": 15.138}, "sites": [["Y", "1a", 0, 0, 0], ["Mg", "2g", 0, 0, 0.2134], ["Mg", "2g", 0, 0, 0.4044], ["Pt", "1d", 0.5, 0.5, 0.5], ["Pt", "2h", 0.5, 0.5, 0.115], ["Pt", "2h", 0.5, 0.5, 0.3071]], "relaxed_in": "r²SCAN", "before_relaxation": {"source": "a calculated one from the Alexandria database", "space_group": "P4/mmm", "cell": {"a": 3.358, "c": 15.213}, "sites": [["Y", "1a", 0, 0, 0], ["Mg", "2g", 0, 0, 0.2133], ["Mg", "2g", 0, 0, 0.4045], ["Pt", "1d", 0.5, 0.5, 0.5], ["Pt", "2h", 0.5, 0.5, 0.1144], ["Pt", "2h", 0.5, 0.5, 0.3072]]}}, "notes_on_the_results": {"notes": ["Started from a learned potential's guess instead, DFT relaxes the crystal into another form, which isn't clearly lower.", "No lower state came from starting with parallel spins."]}, "run_times": {"relaxation_and_ground_state": ["The learned potential PET-MAD, first guess at the structure, which DFT may not use (10 atoms): 10 s on 4 vCPUs (Intel Xeon).", "Our DFT code, r²SCAN single point, 10 runs (10 atoms): from 9 s (256 k-points, light settings) to 19 s (512 k-points) on 4 vCPUs (AMD EPYC), summing to 2.2 min.", "Our DFT code, r²SCAN relaxation, 2 runs (10 atoms, 256 k-points): 8 s (6 steps) and 10 s (4 steps) on 16 vCPUs (AMD EPYC).", "Our DFT code, r²SCAN relaxation (10 atoms, 98 k-points, 4 steps): 10 s on 4 vCPUs (AMD EPYC).", "Our DFT code, r²SCAN single point with band energies (10 atoms, 288 k-points, bands at 141 k-points): 10 s on 16 vCPUs (AMD EPYC).", "Our DFT code, r²SCAN single point with density of states (10 atoms, 144 k-points, 1,152-point k-mesh for the density of states): 18 s on 4 vCPUs (AMD EPYC).", "Our DFT code, r²SCAN+SOC single point with density of states (10 atoms, 144 k-points, 1,152-point k-mesh for the density of states): 17 s on 16 vCPUs (AMD EPYC).", "Together these used 23 vCPU-minutes."]}}